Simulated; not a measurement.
{"formula": "CuBr2·4H2O", "space_group": "P2_1/c", "property": "relaxed structure and formation energy", "method": {"name": "r²SCAN+rVV10", "program": "dft", "known_error": "On molecular and organic crystals with hydrogen in our tests, none with a Hubbard U, it put 14 formation energies 0.1 eV per atom below their measured enthalpies, and made volumes 5% too small, on average. Its competing phases and elements may have used any of our builds. Put on one zero, their energies agreed within 0.13 meV per atom in nine of ten, but about one magnetic run in fifty ended in another state."}, "notes": ["The hull is built from a list of measured and predicted phases of these elements, in the same method. Most of those were relaxed by a learned potential and then loosely by DFT, which in a few left the potential's cell as it was.", "In our tests the cohesive energies of 22 transition metals missed by 0.4 eV per atom on average, and a compound carries its elements' errors in proportion.", "The formation energy leaves out zero-point energy, which matters with so much hydrogen.", "The cohesive energy is relative to free atoms, and not to free molecules.", "A label such as O1 counts that element's sites, in the structure's order.", "The formation energy is relative to fcc Cu, O₂ molecules, H₂ molecules and solid Br₂.", "Our list of phases has no other structure of this formula, so none was compared.", "Its gap is called direct or indirect in the zone of the magnetic cell, which is twice as large as the crystal's primitive cell and folds its bands.", "Without a U, the gap in r²SCAN+rVV10 of a compound with moments on an open d shell can be several times too narrow.", "r²SCAN+rVV10 can choose the wrong magnetic order, or give one to a crystal that really has none."], "structure": {"cell": {"a": 4.118, "b": 7.133, "c": 11.74, "beta": 105.46}, "sites": [["Cu", "2a", 0, 0, 0], ["O", "4e", 0.158, 0.0599, 0.1691], ["O", "4e", 0.2462, 0.057, 0.707], ["H", "4e", 0.0006, 0.517, 0.2848], ["H", "4e", 0.2114, 0.1909, 0.6877], ["H", "4e", 0.2273, 0.5092, 0.1327], ["H", "4e", 0.3793, 0.0018, 0.2092], ["Br", "4e", 0.4113, 0.7525, 0.5207]], "relaxed_in": "r²SCAN+rVV10", "before_relaxation": {"source": "a calculated one from the Materials Project", "space_group": "P2_1/c", "cell": {"a": 4.223, "b": 7.516, "c": 12.181, "beta": 104.01}, "sites": [["Cu", "2a", 0, 0, 0], ["O", "4e", 0.1548, 0.0644, 0.164], ["O", "4e", 0.2628, 0.0445, 0.7105], ["H", "4e", 0.0061, 0.5243, 0.2924], ["H", "4e", 0.2253, 0.1687, 0.6845], ["H", "4e", 0.2578, 0.5283, 0.1421], ["H", "4e", 0.3661, 0.004, 0.2015], ["Br", "4e", 0.3863, 0.7455, 0.524]]}}, "values": {"formation_energy_eV_per_atom": -0.946, "energy_above_hull_meV_per_atom": 0, "cohesive_energy_eV_per_atom": 3.42, "band_gap_eV": 1.27, "gap_is_direct": false, "least_direct_gap_eV": 1.3, "density_g_per_cm3": 2.95, "volume_Å3_per_atom": 11.08, "magnetic_order": "antiferromagnetic", "kind_of_order_is_decided_in_this_method": true, "net_moment_μB_per_formula_unit": 0.0, "dimensions_of_bonding": 0, "is_polar": false, "nearest_neighbours_Å": {"O–H": 0.98, "Cu–O": 1.96, "H–Br": 2.39}, "neighbours": {"Cu": "2 O at 1.96 Å (180° apart) and 4 Br (2 at 2.44 and 2 at 3.08 Å) [CuO₂Br₄ octahedron, uneven bonds, angles 84 to 96°]", "O1": "2 H at 1.00 Å (105° apart) and 1 Cu at 1.96 Å", "O2": "2 H at 0.98 Å (107° apart)", "H1 and H4": "1 O at 1.00 Å, facing 1 O at 1.62 to 1.65 Å (O–H···O 168 to 178°)", "H2": "1 O at 0.98 Å, facing 1 O at 1.80 Å (O–H···O 174°)", "H3": "1 O at 0.98 Å, facing 1 Br at 2.39 Å (O–H···Br 151°)", "Br": "1 H at 2.39 Å (bonded to another atom) and 2 Cu at 2.44 and 3.08 Å (Cu–Br–Cu 96°)"}, "lowest_mixture_of_other_formulas": [{"formula": "H2O", "space_group": "R-3", "share_of_atoms": 0.8, "formation_energy_eV_per_atom": -1.067, "structure_is_from": "the Materials Project"}, {"formula": "CuBr2", "space_group": "C2/m", "share_of_atoms": 0.2, "formation_energy_eV_per_atom": -0.422, "structure_is_from": "the Materials Project"}], "energy_above_that_mixture_meV_per_atom": -8}, "measured": ["Measured on CuBr2(H2O)4 (phase not stated): formation enthalpy -0.9164 eV/atom (single crystal, 298 K).", "Measured on CuBr2(H2O)4 (phase not stated): formation enthalpy -317 kcal/mol (single crystal, 298 K).", "Measured on CuBr2(H2O)4 (phase not stated): formation enthalpy -1322 kJ/mol (single crystal, 298.15 K)."], "notes_on_the_results": {"notes": ["DFT reaches this structure both by itself and after a learned potential has taken the relaxation's first steps. No distortion of lower symmetry was looked for, except any that an order of spins or orbitals brings, so the crystal may be unstable against one.", "Through its 2 O and 4 Br, Cu shares edges with 2 Cu.", "The strongest bonds, judged by their lengths, form separate CuO₂H₄Br₂ and H₂O groups, and the shortest contact between those is O–H at 1.62 Å. Between atoms other than H it is O–O at 2.62 Å."]}, "run_times": {"relaxation_and_ground_state": ["The learned potential PET-MAD, first guess at the structure, which DFT may not use (30 atoms): 13 s on 4 vCPUs (Intel Xeon).", "r²SCAN+rVV10 single point, 13 runs (spin-polarised): from 6 s (30 atoms, 30 k-points) to 14 s (60 atoms, 12 k-points, light settings) on 16 vCPUs (AMD EPYC), summing to 1.9 min.", "r²SCAN+rVV10 single point (30 atoms, 24 k-points, light settings): 6 s on 4 vCPUs (AMD EPYC).", "r²SCAN+rVV10 relaxation, 6 runs (spin-polarised): from 13 s (30 atoms, 16 k-points, 6 steps) to 62 s (60 atoms, 64 k-points, 5 steps) on 16 vCPUs (AMD EPYC), summing to 2.9 min.", "r²SCAN+rVV10 single point with band energies, 2 runs (60 atoms, 64 k-points, spin-polarised): 79 s (bands at 55 k-points) and 1.8 min (bands at 44 k-points) on 16 vCPUs (AMD EPYC).", "Together these used 2.2 vCPU-hours."]}}